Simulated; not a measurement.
{"formula": "ZrVAt6", "space_group": "P-31m", "property": "electric field gradients and quadrupole couplings", "method": {"name": "r²SCAN+rVV10", "program": "dft", "known_error": "In our tests on 74 crystals, none a known magnet or with a U, 83 quadrupole couplings lay typically 10% from the measured ones, but small ones can be far off, and in four salts with nearly degenerate d orbitals Fe's Mössbauer splittings were mostly 1.6 to 3 times too large."}, "notes": ["The gradients are for atoms at rest. Vzz is the tensor's principal value of largest size. A coupling is the size of eQVzz/h, for the isotope's tabulated quadrupole moment Q (Stone, IAEA, INDC(NDS)-0833, 2021).", "Spin–orbit coupling is left out, which can move the gradients at and beside At. In our tests it moved some heavy elements' by next to nothing, and Bi's in Bi₂Se₃ by over half.", "We haven't compared a gradient at At with measurement, so the known error doesn't cover it.", "The gradients are those of the magnetic state, whose order, uneven filling of the orbitals or slight distortion can give a site a gradient or an asymmetry that the structure's symmetry forbids. Where it makes a site's atoms differ, the largest is given. An NQR line leaves out the hyperfine field of that order, which would split it.", "The remaining notes are on the crystal's structure and ground state.", "Nearly all the compounds of At from which the hull is built are copies of like elements' compounds, so a missing competing phase is likelier than usual.", "Spin–orbit coupling, left out unless a result names it, is strong in At. In our r²SCAN tests it raised four astatides' formation energies by 0.2 eV per At atom, lowered KAtF₄'s by as much, and narrowed the astatides' gaps by up to 0.9 eV.", "The ground state's band edges weren't searched for again with spin–orbit coupling, so its gap with that may be too wide. The ground state's two gaps alone don't show whether spin–orbit coupling has inverted the bands.", "Without a U, the gap in r²SCAN+rVV10 of a compound with moments on an open d shell can be several times too narrow.", "With spin–orbit coupling a gap in r²SCAN+rVV10 is usually too narrow, unless the bands are inverted, so it needn't be nearer the real one than the gap without.", "r²SCAN+rVV10 can choose the wrong magnetic order, or give one to a crystal that really has none."], "structure": {"cell": {"a": 7.364, "c": 6.828}, "sites": [["Zr", "1a", 0, 0, 0], ["V", "1b", 0, 0, 0.5], ["At", "6k", 0.325, 0, 0.2548]], "relaxed_in": "r²SCAN+rVV10", "starting_structure": "a guess, made by putting other elements into another crystal's structure, with its cell estimated from like compounds, by learned potentials and a fit to DFT's volumes"}, "values": {"sites": {"Zr": {"Vzz_1e21_V_per_m2": -2.5, "asymmetry": 0.0, "isotope": "91Zr", "quadrupole_coupling_size_MHz": 10.6, "highest_NQR_line_MHz": 3.19}, "V": {"Vzz_1e21_V_per_m2": 0.47, "asymmetry": 0.0, "Vzz_axis": "along c", "isotope": "51V", "quadrupole_coupling_size_MHz": 0.595, "highest_NQR_line_MHz": 0.127}, "At": {"Vzz_1e21_V_per_m2": -56.6, "asymmetry": 0.6}}}, "ground_state": {"method": "r²SCAN+rVV10", "program": "dft", "energy_above_hull_meV_per_atom": 0, "magnetic_order": "antiferromagnetic"}, "notes_on_the_results": {"notes": ["By Löwdin's projections, V's d orbitals hold 3.78 electrons, and dxy + dx²−y² − (dxz + dyz)/2 − dz² is +0.04, with z along the axis of Vzz. These counts move charge from anions to cations, so they compare only between sites with like neighbours, and to about 0.03 electron. A positive imbalance makes Vzz more positive, but uneven p orbitals, which aren't counted, often outweigh it."]}, "run_times": {"this_property": ["r²SCAN+rVV10 single point with electric field gradients (16 atoms, 75 k-points, spin-polarised): 21 s on 16 vCPUs (Intel Xeon).", "r²SCAN+rVV10 single point (16 atoms, 75 k-points, spin-polarised): 46 s on 16 vCPUs (Intel Xeon).", "Together these used 18 vCPU-minutes."]}}